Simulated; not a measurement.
{"formula": "Mo5N6", "space_group": "P6_3/mcm", "property": "band gap", "method": {"name": "HSE06, without phonons or spin–orbit coupling", "program": "dft", "known_error": "In our tests HSE06 closed several narrow gaps, of up to 0.3 eV, and an optical one of 0.75 eV. A zero can also be false where the real crystal has a lower symmetry."}, "notes": ["The calculation keeps the crystal's symmetry, so it could miss a gap that needs orbitals or charges to order, or atoms to pair."], "values": {"band_gap_eV": 0.0}, "structure": {"cell": {"a": 4.878, "c": 11.124}, "sites": [["Mo", "2a", 0, 0, 0.25], ["Mo", "4c", "1/3", "2/3", 0.25], ["Mo", "4d", "1/3", "2/3", 0], ["N", "12k", 0.3337, 0, 0.1311]], "relaxed_in": "r²SCAN", "starting_structure": "a guess, made by putting other elements into another crystal's structure, and relaxing or resizing it with learned potentials"}, "ground_state": {"method": "r²SCAN", "program": "dft", "energy_above_hull_meV_per_atom": 0, "band_gap_eV": 0.0, "magnetic_order": "none"}, "notes_on_the_results": {"notes": ["The valence and conduction bands overlap, by at least 0.55 eV."]}, "run_times": {"this_property": ["HSE06 single point with band energies (22 atoms, 108 k-points, bands at 7 k-points): 3.2 min on 16 vCPUs (AMD EPYC).", "HSE06 single point (22 atoms, 108 k-points): 49 s on 16 vCPUs (AMD EPYC).", "Together these used 65 vCPU-minutes."]}}